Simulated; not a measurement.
{"molecule": "IrI3", "what": "The cross section and rate for the ionisation of iridium triiodide by electrons, with its polarisability, in the gas", "formula": "I3Ir", "about": "Each species is calculated as one molecule in vacuum, in its lowest form found. Molecules are chosen to fill series, and some have never been made.", "series": ["The ions of MI3, in the gas", "The ions of IrX3, in the gas", "The ions of IrIₙ, in the gas"], "method": {"structure": "The lowest form found of the neutral, a singlet, from starts that the learned potential OrbMol-v2 proposed. It was relaxed in ωB97X-D3(BJ), in PySCF.", "cross_section": "The binary-encounter-Bethe (BEB) model of Kim and Rudd (Phys. Rev. A 50, 3954), a formula with no fitted constant, on the binding and kinetic energies of Hartree–Fock orbitals from PySCF 2.15.1. Those are in def2-TZVP. The level with the largest share (79%) of the orbital that ωB97X-D3(BJ)'s ion lacks is moved to ωB97M-V's vertical ionisation energy, as is any that lies above that, and the others keep Hartree–Fock's energies, which are often too deep. The rates depend strongly on those levels, so they're rougher than the peak. It's the total over all the ions that a collision gives, but leaves out excitation followed by autoionisation. Orbitals of like energies are listed together. Atoms beyond Ne have that basis uncontracted, and SBKJC core potentials, after Huo and Kim (Chem. Phys. Lett. 319, 576). Ionisation from those cores is left out.", "on_G₀W₀'s_levels": "The same sum, on ωB97X-D3(BJ)'s orbitals in that basis, with their binding energies from PySCF's G₀W₀ (density-fitted, by analytic continuation), and with no level moved. Each estimates a band of the photoelectron spectrum, without spin–orbit coupling, though beyond about 20 eV a real band often breaks up into satellites. Levels that DFT puts deeper than 40 eV only keep DFT's energies, and are marked so. A level's make-up is Löwdin's, in the free atoms' orbitals.", "dipole_and_polarisability": "ωB97M-V without its VV10 term, in PySCF, with all electrons in x2c-TZVPPall and diffuse functions. The polarisability is the electronic part alone, from the dipole in small static fields."}, "checks_against_measurements": ["On 1 measured peak cross section of a transition metal's compound, BEB on Hartree–Fock's levels is off by 0.30 Å² (2.0%), but that is too few to judge. BEB on G₀W₀'s levels is off by 9.7%.", "The rates, and the cross sections away from the peak, aren't checked.", "On 23 measured first photoelectron bands of transition metals' compounds (mostly closed shells), G₀W₀ is off by a mean of 0.25 eV (2.6%) and at most 0.7 eV, which passes the limit of 5% that was set beforehand. Their deeper levels aren't checked.", "On 16 measured polarisabilities (of hydrides, halides, three metallocenes and OsO4), ωB97M-V is off by a mean of 0.31 Å³ (3.6%), which passes the limit of 6% that was set beforehand, as do its trends. It had no case like this one, so this counts as unchecked."], "doubts": ["Some of these results are doubtful; see the notes after them."], "vertical_ionisation_energy_eV": {"ωB97M-V": 8.4, "PBE0-D3(BJ)": 8.12, "r²SCAN-D4": 7.93, "B2GP-PLYP-D3(BJ)": 8.0, "CCSD(T)": 8.16}, "Hartree–Fock_orbitals_[binding_eV,kinetic_eV,electrons]": [[9.7, 24.3, 4, "moved to the ionisation energy"], [9.9, 14.3, 2], [10.3, 25.0, 2], [10.7, 15.6, 4], [12.9, 27.8, 4], [13.0, 18.9, 2], [14.2, 41.4, 2], [14.8, 46.5, 4], [24.4, 12.1, 4], [25.0, 10.5, 2], [68.6, 60.1, 6], [116.0, 45.7, 2]], "BEB_cross_section_Å²": {"10 eV": 0.796, "12 eV": 2.78, "15 eV": 6.35, "20 eV": 11.6, "30 eV": 17.4, "50 eV": 20.8, "70 eV": 20.7, "100 eV": 19.2, "200 eV": 14.3, "500 eV": 8.05, "1000 eV": 4.79}, "its_peak": {"eV": 58, "Å²": 21.0}, "BEB_rate_coefficient_for_Maxwellian_electrons_m³_per_s": {"kT = 2 eV": {"value": 1.3e-15, "with_the_methods'_highest_and_lowest_ionisation_energies": [1.3e-15, 1.7e-15]}, "kT = 3 eV": {"value": 8.6e-15, "with_the_methods'_highest_and_lowest_ionisation_energies": [8.6e-15, 9.8e-15]}, "kT = 5 eV": {"value": 4.5e-14, "with_the_methods'_highest_and_lowest_ionisation_energies": [4.5e-14, 4.9e-14]}, "kT = 10 eV": {"value": 1.9e-13, "with_the_methods'_highest_and_lowest_ionisation_energies": [1.9e-13, 2e-13]}}, "on_G₀W₀'s_levels": {"G₀W₀_levels_[binding_eV,kinetic_eV,electrons,make-up]": [[8.6, 32.6, 4, "67% I 5p, 32% Ir 5d"], [8.9, 35.7, 2, "51% I 5p, 43% Ir 5d"], [9.4, 14.6, 2, "100% I 5p"], [10.1, 16.0, 4, "92% I 5p"], [11.5, 25.7, 2, "58% I 5p, 35% Ir 5d"], [11.9, 30.6, 4, "55% I 5p, 41% Ir 5d"], [12.1, 36.1, 4, "62% Ir 5d, 36% I 5p"], [12.6, 22.3, 2, "61% I 5p, 20% Ir 5d"], [21.2, 12.3, 4, "94% I 5s"], [21.6, 10.6, 2, "85% I 5s"], [60.8, 60.5, 6, "99% Ir 5p", "DFT's"], [103.9, 46.7, 2, "99% Ir 5s", "DFT's"]], "BEB_cross_section_Å²": {"10 eV": 0.872, "12 eV": 3.18, "15 eV": 7.69, "20 eV": 13.4, "30 eV": 19.8, "50 eV": 23.5, "70 eV": 23.3, "100 eV": 21.5, "200 eV": 16.0, "500 eV": 8.93, "1000 eV": 5.3}, "its_peak": {"eV": 56, "Å²": 23.6}, "BEB_rate_coefficient_for_Maxwellian_electrons_m³_per_s": {"kT = 2 eV": 1.6e-15, "kT = 3 eV": 1e-14, "kT = 5 eV": 5.2e-14, "kT = 10 eV": 2.2e-13}, "agreement": "Its first level, at 8.55 eV, is 2% below ωB97M-V's vertical ionisation energy without its spin–orbit shift. Its peak is 12% above that on Hartree–Fock's levels, and its rate at kT = 3 eV is 17% above theirs."}, "in_ωB97M-V": {"dipole_moment_D": 0.79, "mean_polarisability_Å³": 22.5}, "atoms_in_ωB97X-D3(BJ)_Å": "Ir 0.000 0.000 0.000; I 0.402 -2.376 -0.501; I -2.320 0.342 -0.747; I 1.319 1.166 -1.720", "notes_on_the_results": {"doubts": ["The spin–orbit shift, which is only rough for a transition metal's ions, is 0.32 eV for the vertical ionisation energy.", "The methods disagree on the spin of IrI3: the triplet is lower in PBE0-D3(BJ) and r²SCAN-D4, by up to 0.19 eV. The relaxed IrI3 is taken as the singlet in every method.", "The methods disagree on the spin of IrI3: the quintet is lower in r²SCAN-D4, by up to 0.07 eV. The relaxed IrI3 is taken as the singlet in every method."]}, "run_times": ["ωB97X-D3(BJ) relaxations of a neutral species, with its vibrations, and its single points in four functionals and with spin–orbit coupling, and its ions at that structure, its Hartree–Fock orbitals and its dipole in small fields, in PySCF (4 atoms): 1,982 s on 8 vCPUs (Intel Xeon).", "ωB97X-D3(BJ) single points of a neutral and its cation, with the neutral's Hartree–Fock orbitals and G0W0 levels, in PySCF (4 atoms): 68 s on 8 vCPUs (Intel Xeon)."]}